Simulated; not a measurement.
{"material": "amorphous Si₈₄Al₁₆ oxide", "family": "silicate glasses and oxynitrides", "design": {"base": "Si", "second": "Al", "second_percent": 16, "third": null, "third_percent": 0, "fourth": null, "fourth_percent": 0, "nitrogen": 0}, "nominal_atomic_percent": {"Al": 5.48, "O": 65.75, "Si": 28.77}, "method": "One cell of this glass, which learned potentials quenched from the melt and DFT then relaxed. One cell's values scatter about the glass's. Springs kept the hot anions from pairing. So fast a quench leaves more disorder than a real glass has, and the composition may really crystallise or unmix. VASP then calculated the cells in r²SCAN+rVV10 at one k-point, without spin. A cell counts as relaxed if no force is over 0.15 eV/Å. A learned potential proposes how the ions follow a strain or a field, and directions in which it slides are pinned. That can leave one cell's modulus a fifth too high. The moduli are Voigt's averages, an upper bound. Neighbours are counted within 1.32 times the cation's usual distance to its three nearest anions, and their means are over the cations. The mean bond length averages each kind of bond's median. The formation energy is from the elements' crystals and molecules, whose runs had their own cutoff and k-meshes, with no correction. The electrons' responses are plain r²SCAN's. The spectrum is of independent electrons on a finer mesh, with the empty bands raised by HSE06's shift. Tauc's line is fitted where α is 30,000 to 200,000 per cm, and no gap is given where it ends well below the cells' lowest transitions. The index is at 633 nm, from ε∞ in a finite field, with that spectrum's dispersion.", "check_against_measurements": {"summary": "Against measurements on dense films and bulk glasses of oxides and oxynitrides, this method's mean error, and its root-mean-square error in a change, were: density 1% low and 5% (45 cases); Young's modulus 18% low and 21% (29 cases); index 1% high and 3% (34 cases); dielectric constant κ 3% low and 37% (76 cases); Tauc gap 13% low and 23% (31 cases, and 1 with no value). Over amorphous materials of all sorts, they were 1% high and 2% for 50 bond lengths, and 1% high and 13% for 53 coordination numbers. No formation energy or thermal conductivity was compared.", "properties": {"density": {"bar": "met", "least_change_taken_as_resolved": "12%"}, "Young's modulus": {"bar": "missed, with an error in a change of 21% (23% among films), against a bar of 11% and 64% for predicting no change", "least_change_taken_as_resolved": "26%"}, "refractive index": {"bar": "missed, with an error in a change of 4.1% among films, against a bar of 3.5% and 19% for predicting no change", "least_change_taken_as_resolved": "7%"}, "dielectric constant κ": {"bar": "missed, with an error in a change of 37% (45% among films), against a bar of 15% and 90% for predicting no change", "least_change_taken_as_resolved": "45%"}, "Tauc gap": {"bar": "missed, with an error in a change of 23%, against a bar of 9% and 39% for predicting no change", "least_change_taken_as_resolved": "26%"}, "mean bond length": {"bar": "missed, with an error in a change of 2.7% among films, against a bar of 2% and 22% for predicting no change", "least_change_taken_as_resolved": "4%"}, "mean coordination number": {"bar": "missed, with an error in a change of 13% (15% among films), against a bar of 10% and 69% for predicting no change", "least_change_taken_as_resolved": "17%"}}}, "atoms_in_the_cell": {"Al": 6, "O": 65, "Si": 28}, "density_g_per_cm3": 2.262, "youngs_modulus_gpa": 73.732, "mean_coordination": 4.0, "mean_bond_length_angstrom": 1.641, "formation_energy_ev_per_atom": -2.967, "static_dielectric_constant": 4.111, "refractive_index": 1.479, "tauc_gap_ev": 7.155, "bulk_modulus_gpa": 49.645, "shear_modulus_gpa": 29.435, "electronic_dielectric_constant": 2.163, "hse06_gap_between_levels_at_gamma_ev": 6.24, "failures": [], "structure_from_the_learned_potential": {"cubic_cell_side_angstrom": 11.371, "positions_angstrom": {"Al": [[6.128, 3.301, 0.857], [9.266, 11.122, 0.853], [10.499, 11.254, 7.112], [8.826, 8.659, 0.025], [0.868, 0.885, 0.683], [6.116, 6.372, 6.531]], "O": [[3.492, 9.284, 1.438], [3.733, 2.602, 3.446], [1.907, 10.653, 9.274], [3.286, 6.666, 0.91], [8.389, 0.684, 1.945], [9.396, 3.021, 2.738], [4.069, 1.677, 9.338], [2.008, 1.554, 7.889], [10.632, 0.725, 3.188], [1.261, 8.496, 5.343], [8.647, 0.802, 9.418], [5.917, 2.101, 11.047], [3.931, 5.287, 3.075], [6.973, 1.517, 6.641], [4.384, 1.788, 6.734], [1.085, 8.071, 1.224], [4.17, 9.439, 8.523], [6.668, 6.154, 4.902], [5.982, 8.047, 7.035], [1.512, 4.158, 3.215], [7.12, 5.535, 7.696], [11.179, 10.702, 5.653], [6.181, 0.1, 9.368], [10.429, 0.84, 0.006], [2.644, 8.433, 10.462], [9.995, 4.79, 0.765], [0.893, 2.083, 4.738], [4.656, 5.447, 6.413], [1.794, 8.428, 7.972], [1.373, 1.655, 2.128], [9.56, 1.285, 6.826], [11.154, 0.845, 8.809], [7.868, 9.631, 8.668], [6.056, 9.605, 1.807], [8.371, 1.232, 4.475], [2.199, 6.29, 6.625], [9.862, 3.039, 10.039], [9.252, 6.024, 4.879], [8.946, 7.39, 7.818], [5.522, 7.059, 2.161], [8.75, 5.42, 9.778], [3.66, 8.607, 6.117], [9.962, 9.472, 1.172], [8.111, 10.363, 11.1], [9.756, 8.302, 10.045], [5.53, 1.022, 4.555], [4.589, 11.121, 11.285], [4.453, 0.283, 2.382], [2.592, 4.119, 5.28], [0.872, 10.598, 1.104], [11.191, 4.413, 5.391], [7.57, 7.748, 0.672], [10.294, 9.771, 7.923], [8.653, 3.486, 5.64], [7.753, 7.868, 3.258], [5.179, 4.746, 0.822], [1.618, 11.01, 3.964], [6.081, 2.495, 2.391], [7.909, 3.782, 0.533], [11.29, 9.216, 3.32], [3.117, 3.871, 7.83], [8.074, 5.338, 2.709], [1.522, 1.523, 10.599], [5.39, 10.66, 6.54], [9.736, 5.028, 7.395]], "Si": [[0.662, 9.83, 4.636], [9.163, 4.288, 10.806], [8.39, 1.903, 5.947], [6.721, 8.106, 1.991], [1.433, 0.797, 9.186], [8.582, 5.857, 8.189], [2.661, 9.231, 9.074], [5.15, 0.936, 10.305], [2.632, 8.129, 0.671], [5.007, 1.593, 3.158], [3.109, 4.051, 3.58], [0.18, 9.316, 1.735], [3.193, 5.004, 6.652], [9.275, 8.756, 8.577], [7.915, 6.394, 3.986], [4.882, 9.186, 7.051], [7.644, 10.907, 9.592], [4.513, 5.92, 1.67], [10.027, 1.444, 9.877], [9.65, 4.75, 5.815], [0.998, 3.674, 4.683], [3.469, 2.274, 7.952], [9.167, 1.432, 3.117], [0.858, 1.003, 3.501], [4.672, 10.403, 1.389], [5.574, 0.847, 6.145], [2.238, 7.932, 6.497], [8.887, 4.27, 1.874]]}}, "structure_relaxed_by_dft": {"cubic_cell_side_angstrom": 11.343, "positions_angstrom": {"Al": [[6.122, 3.289, 0.86], [9.236, 11.095, 0.848], [10.487, 11.255, 7.099], [8.8, 8.635, 0.013], [0.862, 0.894, 0.676], [6.101, 6.341, 6.511]], "O": [[3.466, 9.262, 1.456], [3.733, 2.594, 3.439], [1.906, 10.626, 9.273], [3.276, 6.641, 0.925], [8.355, 0.687, 1.934], [9.389, 3.013, 2.74], [4.035, 1.667, 9.32], [1.993, 1.527, 7.847], [10.615, 0.713, 3.156], [1.246, 8.474, 5.327], [8.613, 0.81, 9.388], [5.892, 2.081, 11.033], [3.932, 5.282, 3.092], [6.961, 1.51, 6.641], [4.374, 1.784, 6.718], [1.069, 8.043, 1.228], [4.161, 9.407, 8.507], [6.647, 6.124, 4.883], [5.971, 8.011, 7.017], [1.507, 4.149, 3.199], [7.108, 5.505, 7.67], [11.171, 10.707, 5.642], [6.151, 0.099, 9.333], [10.394, 0.842, 0.004], [2.643, 8.4, 10.447], [9.989, 4.776, 0.767], [0.893, 2.067, 4.724], [4.639, 5.425, 6.409], [1.784, 8.408, 7.957], [1.39, 1.655, 2.116], [9.552, 1.318, 6.826], [11.121, 0.828, 8.783], [7.846, 9.609, 8.626], [6.038, 9.586, 1.794], [8.372, 1.223, 4.477], [2.179, 6.269, 6.605], [9.845, 3.041, 10.003], [9.235, 6.028, 4.879], [8.93, 7.371, 7.779], [5.517, 7.041, 2.174], [8.729, 5.424, 9.764], [3.648, 8.577, 6.104], [9.927, 9.448, 1.161], [8.086, 10.335, 11.062], [9.735, 8.288, 10.006], [5.527, 1.01, 4.548], [4.554, 11.076, 11.247], [4.446, 0.296, 2.367], [2.586, 4.103, 5.268], [0.862, 10.579, 1.089], [11.16, 4.395, 5.373], [7.556, 7.718, 0.673], [10.272, 9.763, 7.889], [8.61, 3.496, 5.621], [7.742, 7.866, 3.261], [5.175, 4.731, 0.829], [1.635, 10.972, 3.944], [6.097, 2.5, 2.403], [7.899, 3.766, 0.533], [11.245, 9.208, 3.311], [3.082, 3.855, 7.815], [8.07, 5.335, 2.701], [1.5, 1.545, 10.563], [5.384, 10.626, 6.529], [9.726, 5.01, 7.387]], "Si": [[0.658, 9.813, 4.624], [9.152, 4.286, 10.779], [8.371, 1.912, 5.941], [6.709, 8.093, 1.99], [1.426, 0.793, 9.162], [8.566, 5.843, 8.171], [2.652, 9.204, 9.065], [5.122, 0.925, 10.281], [2.619, 8.101, 0.685], [5.013, 1.593, 3.153], [3.105, 4.039, 3.569], [0.169, 9.297, 1.725], [3.174, 4.986, 6.641], [9.258, 8.741, 8.535], [7.899, 6.387, 3.978], [4.874, 9.156, 7.037], [7.616, 10.881, 9.557], [4.509, 5.905, 1.68], [9.998, 1.444, 9.846], [9.625, 4.745, 5.803], [0.994, 3.657, 4.666], [3.446, 2.261, 7.928], [9.148, 1.423, 3.108], [0.869, 0.993, 3.481], [4.649, 10.376, 1.387], [5.565, 0.841, 6.136], [2.22, 7.91, 6.48], [8.877, 4.258, 1.874]]}}, "run_times": ["melt and quench on the learned potential PET-MAD-S 1.6 (with VASP's single points, to correct its pressure), 3 runs (97 to 102 atoms): 5,120 to 5,776 s each on 4 vCPUs (AMD EPYC).", "r²SCAN+rVV10 relaxation in VASP, 6 runs (97 to 102 atoms): 259 to 537 s each on 16 vCPUs (AMD EPYC).", "r²SCAN response to a field in VASP, 4 runs (97 to 102 atoms): 745 to 1,587 s each on 16 vCPUs (AMD EPYC, Intel Xeon).", "r²SCAN+rVV10 force constants in VASP, 4 runs (97 to 102 atoms): 397 to 521 s each on 16 vCPUs (AMD EPYC).", "r²SCAN+rVV10 elastic constants in VASP, 6 runs (97 to 102 atoms): 585 to 1,030 s each on 16 vCPUs (AMD EPYC, Intel Xeon).", "HSE06 levels in VASP, 4 runs (97 to 102 atoms): 81 to 176 s each on 16 vCPUs (AMD EPYC, Intel Xeon).", "r²SCAN optical spectrum in VASP, 4 runs (97 to 102 atoms): 371 to 447 s each on 16 vCPUs (AMD EPYC, Intel Xeon).", "melt and quench on the learned potential PET-MAD-S 1.6, 3 runs (102 atoms): 3,906 to 7,763 s each on 4 vCPUs (AMD EPYC, Intel Xeon).", "r²SCAN response to a field in VASP (again, by damped steps, as the Born charges had missed their sum rule), 3 runs (97 to 102 atoms): 1,373 to 1,522 s each on 16 vCPUs (AMD EPYC)."]}